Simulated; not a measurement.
{"formula": "NbO", "space_group": "Pm-3m", "property": "phonon spectrum", "method": {"name": "harmonic phonons by finite displacements in r²SCAN", "program": "The DFT code for the forces and phonopy 4.13 for the interpolation, with our own scripts for the force constants and sums", "known_error": "In our tests on crystals that r²SCAN makes metals without moments, the entropy at 298 K was typically 2% from the measured one and at worst 13% too low (13 crystals), the highest optical frequency at Γ, without any longitudinal shift, typically 4% and at worst 14% (14), and the zone's boundary wasn't tested."}, "notes": ["The force constants are from frozen waves at 5 distinct wavevectors, on a superlattice that is at least 11 Å across.", "The electrons are smeared by 0.15 eV, which weakens any anomaly that comes from the Fermi surface.", "The sums over the modes are given whether or not the crystal survives to each temperature, and leave out anharmonicity, thermal expansion and the electrons' part.", "The k-points can move a metal's low modes far: in our tests a denser mesh raised one by half in one metal, and made a large imaginary one real in another.", "An instability that the Fermi surface causes between the calculated wavevectors could be missed, as could a weak one to a uniform strain.", "The Debye temperature is that of a Debye spectrum with the same mean frequency, and can lie far from the usual one, which rests on the sound waves.", "The dispersion's lines are in the reciprocal axes of the conventional cell, and run from Γ up to the wave that doubles the primitive cell. A point with * is interpolated, which is least sure for the lowest branches, and can make a real mode imaginary."], "caution": "Some of these results are doubtful; see the notes after them.", "structure": {"cell": {"a": 4.218}, "sites": [["Nb", "3c", 0, 0.5, 0.5], ["O", "3d", 0.5, 0, 0]], "relaxed_in": "r²SCAN", "starting_structure": "a measured one from the Crystallography Open Database"}, "values": {"has_imaginary_modes": false, "highest_frequency_cm-1": 624, "optical_frequencies_at_gamma_cm-1": [133, 133, 133, 175, 175, 175, 306, 306, 306, 486, 486, 486, 495, 495, 495], "frequencies_at_zone_boundary_cm-1": {"X": [112, 112, 147, 147, 151, 151, 188, 239, 248, 309, 318, 318, 496, 496, 499, 499, 577, 581], "M": [149, 154, 154, 157, 194, 196, 245, 245, 278, 282, 313, 362, 498, 498, 574, 574, 574, 624], "R": [150, 162, 162, 162, 188, 188, 268, 268, 285, 285, 285, 389, 561, 561, 561, 613, 613, 613]}, "dispersion_cm-1": {"(ζ, 0, 0)": {"ζ = 0": [0, 0, 0, 133, 133, 133, 175, 175, 175, 306, 306, 306, 486, 486, 486, 495, 495, 495], "ζ = 1/8*": [43, 43, 80, 136, 136, 154, 172, 172, 188, 305, 308, 308, 488, 488, 495, 495, 501, 508], "ζ = 1/4*": [80, 80, 138, 139, 139, 165, 165, 199, 215, 304, 311, 311, 492, 492, 497, 497, 535, 538], "ζ = 3/8*": [106, 106, 139, 139, 159, 159, 174, 230, 239, 306, 316, 316, 495, 495, 499, 499, 566, 568], "ζ = 1/2": [112, 112, 147, 147, 151, 151, 188, 239, 248, 309, 318, 318, 496, 496, 499, 499, 577, 581]}, "(ζ, ζ, 0)": {"ζ = 0": [0, 0, 0, 133, 133, 133, 175, 175, 175, 306, 306, 306, 486, 486, 486, 495, 495, 495], "ζ = 1/8*": [60, 68, 108, 140, 147, 162, 168, 181, 189, 300, 309, 314, 489, 496, 500, 505, 507, 511], "ζ = 1/4*": [111, 116, 157, 159, 161, 184, 195, 207, 225, 288, 313, 335, 496, 498, 532, 536, 540, 555], "ζ = 3/8*": [143, 143, 153, 169, 184, 184, 233, 235, 264, 283, 314, 355, 498, 498, 562, 564, 566, 604], "ζ = 1/2": [149, 154, 154, 157, 194, 196, 245, 245, 278, 282, 313, 362, 498, 498, 574, 574, 574, 624]}, "(ζ, ζ, ζ)": {"ζ = 0": [0, 0, 0, 133, 133, 133, 175, 175, 175, 306, 306, 306, 486, 486, 486, 495, 495, 495], "ζ = 1/8*": [79, 79, 127, 143, 163, 163, 175, 186, 186, 301, 301, 323, 501, 501, 506, 509, 512, 512], "ζ = 1/4": [135, 135, 150, 172, 188, 188, 223, 227, 227, 291, 291, 359, 530, 533, 533, 554, 554, 558], "ζ = 3/8*": [154, 161, 161, 166, 189, 189, 267, 267, 270, 278, 278, 383, 553, 555, 555, 596, 596, 598], "ζ = 1/2": [150, 162, 162, 162, 188, 188, 268, 268, 285, 285, 285, 389, 561, 561, 561, 613, 613, 613]}}, "density_of_states": {"bin_width_cm-1": 40, "percent_of_modes": [0, 1, 2, 15, 18, 6, 8, 11, 3, 2, 0, 0, 12, 10, 9, 2]}, "mean_frequency_cm-1": 323, "mean_frequency_by_element_cm-1": {"Nb": 193, "O": 453}, "debye_temperature_of_the_mean_frequency_K": 620, "widest_gap_cm-1": 97, "branch_groups": [{"branches": 12, "range_cm-1": [0, 389], "kinetic_energy_percent": {"Nb": 73, "O": 27}}, {"branches": 6, "range_cm-1": [486, 624], "kinetic_energy_percent": {"O": 96}}], "zero_point_energy_meV_per_atom": 60.1, "vibrational_free_energy_meV_per_atom": {"50 K": 60, "100 K": 59, "200 K": 50, "298 K": 33, "600 K": -57, "1000 K": -232}, "vibrational_entropy_J_per_K_mol_atoms": {"50 K": 0.7, "100 K": 4.4, "200 K": 13.0, "298 K": 20.2, "600 K": 35.6, "1000 K": 47.9}, "isochoric_heat_capacity_J_per_K_mol_atoms": {"50 K": 2.4, "100 K": 8.6, "200 K": 16.2, "298 K": 20.0, "600 K": 23.5, "1000 K": 24.4}, "isochoric_specific_heat_at_298_K_J_per_g_K": 0.367, "mean_on_site_force_constant_N_per_m": {"Nb": 233, "O": 209}, "rms_displacement_along_one_axis_at_298_K_Å": {"Nb": 0.055, "O": 0.065}, "rms_displacement_along_one_axis_at_0_K_Å": {"Nb": 0.032, "O": 0.051}}, "measured": ["The measured heat capacity is 20.65 J/(K·mol of atoms), at 298 K, from a thermochemical table (quoted by the CRC Handbook of Chemistry and Physics, 2000).", "A measured heat capacity is at constant pressure, and so tends to lie above one at constant volume. It also includes any share of the spins and of the conduction electrons.", "Measured: Debye temperature 657 K (ordered defect NaCl, calorimetric, extrapolated to 0 K).", "Measured: heat capacity 9.86 cal/(mol K) (298 K).", "Measured: heat capacity 9.86 cal/(mol K), or 20.6 J/(K·mol of atoms) (298 K).", "Measured: standard entropy 46 J/(mol K), or 23 J/(K·mol of atoms) (298 K).", "Measured: standard entropy 48.1 J/(mol K) (298 K).", "Measured: standard entropy 48.1 J/(mol K), or 24.1 J/(K·mol of atoms) (298 K)."], "ground_state": {"method": "r²SCAN", "program": "dft", "energy_above_hull_meV_per_atom": 0, "magnetic_order": "none"}, "notes_on_the_results": {"notes": ["The zone's boundary is listed only where a wave doubles the cell. The softest mode there has 91% of its kinetic energy on Nb, and moves the atoms mostly across the wavevector.", "It's calculated as a metal, without LO–TO splitting, so if the real crystal has a gap, the top of each band of modes may be too low."]}, "run_times": {"this_property": ["r²SCAN single point (6 atoms, 12×12×12 k-mesh): 6 s on 4 vCPUs (AMD EPYC).", "r²SCAN single point, 12 runs: from 12 s (6 atoms, 12×12×12 k-mesh) to 58 s (24 atoms, 432 k-points) on 16 vCPUs, summing to 6.1 min.", "phonopy, phonon spectrum and thermal properties from given force constants (6 atoms): 1 s on 4 vCPUs (Intel Xeon).", "phonopy, phonon density of states from given force constants (6 atoms): 1 s on 4 vCPUs (Intel Xeon).", "phonopy, phonon dispersion from given force constants (6 atoms): 1 s on 4 vCPUs (Intel Xeon).", "Together these used 98 vCPU-minutes."]}}